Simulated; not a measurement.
{"formula": "LiTaO3", "space_group": "R3c", "property": "a dopant's or impurity's charge states, levels and formation energy", "of": {"defect": "Ag on Ta's site"}, "series": ["Guests on Ta's site in LiTaO3 (R3c)", "Ag on Ta's site in different crystals"], "results": {"r²SCAN": {"method": {"name": "r²SCAN supercell at one k-point, searched from several starting structures in PBEsol, corrected for its size, and set against HSE06's band edges", "program": "VASP 6.6.1 for the supercells and the alignment of the band edges, and our DFT code for the host's permittivities, gap in HSE06 and competing phases, with our own scripts for the search, the relaxations and the size correction", "known_error": "As it's run here, against 33 measured levels of 4d and 5d metals on a site (21 in Si or Ge), this method was 0.18 eV off on average, or 14% of the gap (35% at worst), and mostly too high, where guessing mid-gap is 26% off. Any that it didn't find in the gap (5) count as at its edge. That passed our mark. The tests of the method as it's run here weren't blind: the calculation, and our rules for which values count, were refined after results on those cases had been seen, though nothing was fitted to them. Formation energies were checked only for 8 interstitial 3d metals in Si, and were 0.43 eV (16%) from measured ones on average, and mostly too low.", "formation_energies": "They are VASP's, all raised by 0.04 eV, which is our DFT code's difference from it on single points at a charge of −2, each with its own elements. That is because VASP's PAW files here are lighter. At a charge of +4 the shifted energy still lies about 0.11 eV above our DFT code's."}, "values": {"host_band_gap_in_HSE06_eV": 5.44, "stable_charges": [4, 0, -1, -2, -3, -4], "further_charges_may_be_stable": true, "transition_levels": [{"charges": "+4/0", "above_valence_band_eV": 0.91, "below_conduction_band_eV": 4.53}, {"charges": "0/-1", "above_valence_band_eV": 1.88, "below_conduction_band_eV": 3.56}, {"charges": "-1/-2", "above_valence_band_eV": 2.08, "below_conduction_band_eV": 3.36}, {"charges": "-2/-3", "above_valence_band_eV": 2.78, "below_conduction_band_eV": 2.65}, {"charges": "-3/-4", "above_valence_band_eV": 3.46, "below_conduction_band_eV": 1.98}], "formation_energy_with_fermi_level_at_valence_band_top_eV": {"+4": 1.42, "+3": 2.33, "+2": 3.27, "0": 5.05, "-1": 6.93, "-2": 9.01, "-3": 11.79, "-4": 15.25}, "formation_energy_with_fermi_level_in_mid_gap_eV": 3.57, "growth_for_these_energies": {"favours_the_defect": "most", "chemical_potentials_from_elements_at_0_K_eV": {"Ag": 0.0, "Ta": -8.51}, "in_equilibrium_with": ["elemental Ag", "O₂ gas at 1000 K and 1 bar", "solid Li₃TaO₄ from the Materials Project"]}, "unpaired_electrons": {"+4": 2, "0": 0, "-1": 1, "-2": 2, "-3": 1, "-4": 0}}, "bader_charges": {"method": "Bader's partition of r²SCAN's density in our DFT code, on VASP's structures and spins, in units of e. They are usually much smaller than formal charges.", "by_the_cell's_charge": {"+4": {"guest": 1.38, "atom_that_it_replaces": 3.05, "nearest_neighbours": [{"element": "O", "count": 5, "mean_charge": -0.87, "in_the_perfect_crystal": -1.32}]}, "0": {"guest": 1.61, "atom_that_it_replaces": 3.05, "nearest_neighbours": [{"element": "O", "count": 6, "mean_charge": -1.11, "in_the_perfect_crystal": -1.32}]}, "−1": {"guest": 1.47, "atom_that_it_replaces": 3.05, "nearest_neighbours": [{"element": "O", "count": 6, "mean_charge": -1.16, "in_the_perfect_crystal": -1.32}]}, "−2": {"guest": 1.33, "atom_that_it_replaces": 3.05, "nearest_neighbours": [{"element": "O", "count": 6, "mean_charge": -1.21, "in_the_perfect_crystal": -1.32}]}, "−3": {"guest": 1.09, "atom_that_it_replaces": 3.05, "nearest_neighbours": [{"element": "O", "count": 6, "mean_charge": -1.25, "in_the_perfect_crystal": -1.32}]}, "−4": {"guest": 0.73, "atom_that_it_replaces": 3.05, "nearest_neighbours": [{"element": "O", "count": 6, "mean_charge": -1.27, "in_the_perfect_crystal": -1.32}]}}}, "second_code": {"method": "Our DFT code repeated the stable states in r²SCAN as single points on VASP's structures and spins, with its own PAW files and its own energies of the elements. It then searched each for a lower electronic state, with the spin free and the atoms held. The structures, the band edges, any change in a larger supercell and any hydrogen-like estimate are taken from the first calculation, so those aren't checked.", "levels_above_valence_band": {"(+4/0)": {"VASP_eV": 0.91, "dft_eV": 0.93, "difference_as_percent_of_the_gap": 0.5}, "(0/−1)": {"VASP_eV": 1.88, "dft_eV": 1.89, "difference_as_percent_of_the_gap": 0.1}, "(−1/−2)": {"VASP_eV": 2.08, "dft_eV": 2.08, "difference_as_percent_of_the_gap": -0.1}, "(−2/−3)": {"VASP_eV": 2.78, "dft_eV": 2.77, "difference_as_percent_of_the_gap": -0.2}, "(−3/−4)": {"VASP_eV": 3.46, "dft_eV": 3.44, "difference_as_percent_of_the_gap": -0.3}}, "formation_energy_from_the_elements_in_mid_gap": {"VASP_eV": 12.03, "dft_eV": 12.08, "difference_as_percent": 0.4}, "search_by_charge": {"+4": "It found no state more than 0.05 eV lower.", "0": "It found no state more than 0.05 eV lower.", "−1": "It found no state more than 0.05 eV lower.", "−2": "It found no state more than 0.05 eV lower.", "−3": "It found no state more than 0.05 eV lower.", "−4": "It found no state more than 0.05 eV lower."}}, "g0w0": {"method": "Our DFT code ran G₀W₀ from r²SCAN, without spin–orbit coupling, on the host's own cell, with a k-mesh of 3×3×3, and on the defect's closed shells, with the supercell's 80 sites and one k-point. A closed shell's quasiparticle gives the level with the atoms held, and our own code corrects that for the cell's size, taking its charge as a point. VASP's energy of the relaxation that follows is added where an electron leaves, and subtracted where one arrives. A level that takes several electrons at once is the mean of its steps. These levels weren't converged in the cell's size or checked against measurements, and a d or f level can depend strongly on the functional from which G₀W₀ starts.", "host's_gap_eV": 5.8, "levels": {"(0/−1)": {"r²SCAN's_level_as_percent_of_HSE06's_gap": 35, "G₀W₀'s_level_above_its_valence_band_eV": 1.84, "as_percent_of_its_gap": 32, "steps": [{"from_charge": 0, "to_charge": -1, "G₀W₀'s_level_with_the_atoms_held_eV": 2.73, "r²SCAN's_relaxation_energy_eV": 0.9}]}, "(−3/−4)": {"r²SCAN's_level_as_percent_of_HSE06's_gap": 64, "G₀W₀'s_level_above_its_valence_band_eV": 3.52, "as_percent_of_its_gap": 61, "steps": [{"from_charge": -4, "to_charge": -3, "G₀W₀'s_level_with_the_atoms_held_eV": 2.5, "r²SCAN's_relaxation_energy_eV": 1.02}]}}}}, "HSE06": {"method": {"name": "HSE06 supercell at one k-point, with the atoms relaxed from where r²SCAN left them after a search in PBEsol, and also from where the other hybrid did, and corrected for its size", "program": "Our DFT code, after the semilocal runs in VASP 6.6.1, with our own scripts for the search, the relaxations and the size correction", "known_error": "As it's run here, against 33 measured levels of 4d and 5d metals on a site (21 in Si or Ge), this method was 0.12 eV off on average, or 10% of the gap (32% at worst), and mostly too high, where guessing mid-gap is 26% off. Any that it didn't find in the gap (6) count as at its edge. That passed our mark. The tests of the method as it's run here weren't blind: the calculation, and our rules for which values count, were refined after results on those cases had been seen, though nothing was fitted to them."}, "values": {"host_band_gap_eV": 5.43, "stable_charges": [4, 3, 0, -1, -2, -3, -4], "further_charges_may_be_stable": true, "transition_levels": [{"charges": "+4/+3", "above_valence_band_eV": 0.94, "below_conduction_band_eV": 4.49}, {"charges": "+3/0", "above_valence_band_eV": 1.24, "below_conduction_band_eV": 4.19}, {"charges": "0/-1", "above_valence_band_eV": 1.63, "below_conduction_band_eV": 3.8}, {"charges": "-1/-2", "above_valence_band_eV": 1.79, "below_conduction_band_eV": 3.63}, {"charges": "-2/-3", "above_valence_band_eV": 2.52, "below_conduction_band_eV": 2.91}, {"charges": "-3/-4", "above_valence_band_eV": 3.27, "below_conduction_band_eV": 2.16}], "capture_of_a_carrier": {"charge_before": -2, "captures": "electron", "zero_phonon_line_eV": 2.91, "relaxation_energy_eV": 1.06, "mean_phonon_energy_meV": 81, "huang_rhys_factor": 13.0, "classical_barrier_to_nonradiative_capture_eV": 0.81, "emission_peak_if_radiative_eV": 1.85, "emission_width_at_300_K_eV": 0.72}}}, "DD-RSH-CAM": {"method": {"name": "DD-RSH-CAM supercell at one k-point, with the atoms relaxed from where r²SCAN left them after a search in PBEsol, and also from where the other hybrid did, and corrected for its size", "program": "Our DFT code, after the semilocal runs in VASP 6.6.1, with our own scripts for the search, the relaxations and the size correction", "known_error": "As it's run here, against 31 measured levels of 4d and 5d metals on a site (21 in Si or Ge), this method was 0.17 eV off on average, or 13% of the gap (32% at worst), and mostly too high, where guessing mid-gap is 25% off. Any that it didn't find in the gap (6) count as at its edge. That passed our mark. It gave no value for 2 more. The tests of the method as it's run here weren't blind: the calculation, and our rules for which values count, were refined after results on those cases had been seen, though nothing was fitted to them."}, "values": {"host_band_gap_eV": 6.54, "stable_charges": [4, 3, 1, -1, -2, -3, -4], "further_charges_may_be_stable": true, "transition_levels": [{"charges": "+4/+3", "above_valence_band_eV": 2.02, "below_conduction_band_eV": 4.52}, {"charges": "+3/+1", "above_valence_band_eV": 2.2, "below_conduction_band_eV": 4.34}, {"charges": "+1/-1", "above_valence_band_eV": 2.21, "below_conduction_band_eV": 4.33}, {"charges": "-1/-2", "above_valence_band_eV": 2.33, "below_conduction_band_eV": 4.22}, {"charges": "-2/-3", "above_valence_band_eV": 3.02, "below_conduction_band_eV": 3.52}, {"charges": "-3/-4", "above_valence_band_eV": 3.85, "below_conduction_band_eV": 2.69}], "capture_of_a_carrier": {"charge_before": -2, "captures": "electron", "zero_phonon_line_eV": 3.52, "relaxation_energy_eV": 1.19, "mean_phonon_energy_meV": 85, "huang_rhys_factor": 14.0, "classical_barrier_to_nonradiative_capture_eV": 1.14, "emission_peak_if_radiative_eV": 2.33, "emission_width_at_300_K_eV": 0.78}}}}, "formation_energy_from_the_elements_in_mid_gap": {"about": "The guest comes from its element at 0 K, and any atom that it replaces returns to its own, so no compound limits their chemical potentials. The Fermi level is in the middle of HSE06's gap, and each method has its own lowest charge there. The elements have r²SCAN's structures and magnetic orders in each method, but for weak moments and moves worth under 0.05 eV, and any change that r²SCAN found in a larger supercell is added in each. Unless it's noted otherwise, the r²SCAN and rev-vdW-DF2 values are VASP's, shifted by our DFT code's difference from it on single points in r²SCAN. The HSE06 value comes from the same code and supercells as its levels, with no dispersion forces. The rev-vdW-DF2 value comes from single points in VASP on r²SCAN's structures and spins, at each charge within 0.5 eV of the lowest in r²SCAN. HSE06's and rev-vdW-DF2's formation energies haven't been checked against measurements. The charge in mid-gap is −2 in r²SCAN, −3 in HSE06, −2 in rev-vdW-DF2. HSE06's value rests on elemental Ta, and a hybrid is poorly suited to a metal with partly filled d bands.", "r²SCAN": {"program": "VASP, shifted towards our DFT code", "charge": -2, "energy_eV": 12.08}, "HSE06": {"program": "our DFT code", "charge": -3, "energy_eV": 12.44, "by_charge_with_fermi_level_at_valence_band_top_eV": {"+4": 9.99, "+3": 10.93, "0": 14.64, "−1": 16.27, "−2": 18.07, "−3": 20.58, "−4": 23.85}}, "rev-vdW-DF2": {"program": "VASP, shifted towards our DFT code", "charge": -2, "energy_eV": 11.64}, "agreement": {"on_the_sign": "they agree", "spread_eV": 0.8, "spread_as_percent_of_the_mean_size": 7}}, "explaining_quantities": {"about": "These are for the first supercell, and the charges that came out stable, except those whose energy is only an estimate. Each functional relaxes from the last one's structure, and stops once it's predicted to gain under 8 meV more (16 in r²SCAN, after its first step), so distances may be a few hundredths of an Å off its own minimum, or still the last one's. One k-point can split bonds that should be equal, by as much as 6% for a soft centre in a narrow gap, and so a splitting of that size doesn't show a real distortion. A guest's move off its site may be false too. Orbitals are Kohn–Sham ones at the supercell's one k-point, which misses the band edges, and count from that functional's own valence-band top with no correction for the cell's charge, so they aren't transition levels. The nearest atoms needn't all be bonded.", "host_band_edges_on_r²SCAN's_structure_with_the_mean_potentials_aligned": {"r²SCAN": {"valence_band_top_eV": 0.0, "conduction_band_bottom_eV": 4.33}, "HSE06": {"valence_band_top_eV": -0.72, "conduction_band_bottom_eV": 4.71}}, "host_static_permittivity_in_r²SCAN_principal_values": [34.2, 39.5, 39.5], "r²SCAN": {"moments_and_shares": "within VASP's atomic spheres", "nearest_atoms_of_the_replaced_atom_Å": {"O": [2.06, 2.07, 2.07]}, "by_charge": {"+4": {"nearest_atoms_Å": {"O": [1.96, 1.96, 1.98, 2.17, 2.18, 2.57]}, "guest_off_its_site_Å": 0.1, "largest_move_of_a_host_atom_Å": 1.78, "the_cell's_moment_μB": 2, "moment_on_the_guest_μB": 0.19, "highest_filled_orbital": {"eV": 0.04, "percent_on_the_guest": 4}, "lowest_empty_orbital": {"eV": 0.86, "percent_on_the_guest": 10}}, "0": {"nearest_atoms_Å": {"O": [2.0, 2.0, 2.0, 2.03, 2.03, 2.03]}, "guest_off_its_site_Å": 0.1, "largest_move_of_a_host_atom_Å": 0.07, "the_cell's_moment_μB": 0, "highest_filled_orbital": {"eV": 0.08, "percent_on_the_guest": 6}, "lowest_empty_orbital": {"eV": 1.42, "percent_on_the_guest": 34}}, "-1": {"nearest_atoms_Å": {"O": [2.01, 2.01, 2.05, 2.05, 2.14, 2.18]}, "guest_off_its_site_Å": 0.07, "largest_move_of_a_host_atom_Å": 0.19, "the_cell's_moment_μB": 1, "moment_on_the_guest_μB": 0.33, "highest_filled_orbital": {"eV": 0.89, "percent_on_the_guest": 32}, "lowest_empty_orbital": {"eV": 1.54, "percent_on_the_guest": 37}}, "-2": {"nearest_atoms_Å": {"O": [2.1, 2.1, 2.1, 2.16, 2.16, 2.16]}, "guest_off_its_site_Å": 0.04, "largest_move_of_a_host_atom_Å": 0.17, "the_cell's_moment_μB": 2, "moment_on_the_guest_μB": 0.78, "highest_filled_orbital": {"eV": 1.02, "percent_on_the_guest": 34}, "lowest_empty_orbital": {"eV": 2.04, "percent_on_the_guest": 44}}, "-3": {"nearest_atoms_Å": {"O": [2.1, 2.11, 2.19, 2.21, 2.25, 2.35]}, "guest_off_its_site_Å": 0.01, "largest_move_of_a_host_atom_Å": 0.35, "the_cell's_moment_μB": 1, "moment_on_the_guest_μB": 0.49, "highest_filled_orbital": {"eV": 1.69, "percent_on_the_guest": 50}, "lowest_empty_orbital": {"eV": 2.35, "percent_on_the_guest": 52}}, "-4": {"nearest_atoms_Å": {"O": [2.19, 2.19, 2.2, 2.4, 2.4, 2.4]}, "guest_off_its_site_Å": 0.19, "largest_move_of_a_host_atom_Å": 0.39, "the_cell's_moment_μB": 0, "highest_filled_orbital": {"eV": 2.34, "percent_on_the_guest": 64}, "lowest_empty_orbital": {"eV": 4.36, "percent_on_the_guest": 0}}}}, "HSE06": {"moments_and_shares": "Hirshfeld's and Voronoi's, in our DFT code", "nearest_atoms_of_the_replaced_atom_Å": {"O": [2.06, 2.06, 2.07]}, "by_charge": {"+4": {"nearest_atoms_Å": {"O": [1.96, 2.14, 2.34, 2.57]}, "guest_off_its_site_Å": 0.18, "largest_move_of_a_host_atom_Å": 1.8, "the_cell's_moment_μB": 2, "moment_on_the_guest_μB": 0.1, "highest_filled_orbital": {"eV": 0.07, "percent_on_the_guest": 4}, "lowest_empty_orbital": {"eV": 2.42, "percent_on_the_guest": 6}}, "+3": {"nearest_atoms_Å": {"O": [1.99, 2.14, 2.28, 2.57]}, "guest_off_its_site_Å": 0.11, "largest_move_of_a_host_atom_Å": 1.79, "the_cell's_moment_μB": 1, "moment_on_the_guest_μB": 0.08, "highest_filled_orbital": {"eV": 0.17, "percent_on_the_guest": 6}, "lowest_empty_orbital": {"eV": 2.61, "percent_on_the_guest": 13}}, "0": {"nearest_atoms_Å": {"O": [2.01, 2.01, 2.01]}, "guest_off_its_site_Å": 0.1, "largest_move_of_a_host_atom_Å": 0.07, "the_cell's_moment_μB": 0, "highest_filled_orbital": {"eV": 0.01, "percent_on_the_guest": 1}, "lowest_empty_orbital": {"eV": 2.54, "percent_on_the_guest": 31}}, "-1": {"nearest_atoms_Å": {"O": [1.98, 1.98, 2.03, 2.03, 2.12, 2.18]}, "guest_off_its_site_Å": 0.08, "largest_move_of_a_host_atom_Å": 0.19, "the_cell's_moment_μB": 1, "moment_on_the_guest_μB": 0.34, "highest_filled_orbital": {"eV": 0.83, "percent_on_the_guest": 24}, "lowest_empty_orbital": {"eV": 2.69, "percent_on_the_guest": 35}}, "-2": {"nearest_atoms_Å": {"O": [2.09, 2.09, 2.09, 2.15, 2.15, 2.15]}, "guest_off_its_site_Å": 0.05, "largest_move_of_a_host_atom_Å": 0.18, "the_cell's_moment_μB": 2, "moment_on_the_guest_μB": 0.85, "highest_filled_orbital": {"eV": 0.92, "percent_on_the_guest": 25}, "lowest_empty_orbital": {"eV": 3.16, "percent_on_the_guest": 41}}, "-3": {"nearest_atoms_Å": {"O": [2.09, 2.1, 2.18, 2.2, 2.26, 2.34]}, "guest_off_its_site_Å": 0.01, "largest_move_of_a_host_atom_Å": 0.36, "the_cell's_moment_μB": 1, "moment_on_the_guest_μB": 0.55, "highest_filled_orbital": {"eV": 1.56, "percent_on_the_guest": 38}, "lowest_empty_orbital": {"eV": 3.66, "percent_on_the_guest": 51}}, "-4": {"nearest_atoms_Å": {"O": [2.2, 2.2, 2.2, 2.43, 2.43, 2.43]}, "guest_off_its_site_Å": 0.21, "largest_move_of_a_host_atom_Å": 0.41, "the_cell's_moment_μB": 0, "highest_filled_orbital": {"eV": 2.17, "percent_on_the_guest": 55}, "lowest_empty_orbital": {"eV": 5.51, "percent_on_the_guest": 0}}}}, "DD-RSH-CAM": {"moments_and_shares": "Hirshfeld's and Voronoi's, in our DFT code", "nearest_atoms_of_the_replaced_atom_Å": {"O": [1.9, 1.9, 2.06, 2.06, 2.06]}, "by_charge": {"+4": {"nearest_atoms_Å": {"O": [2.09, 2.39, 2.58]}, "guest_off_its_site_Å": 0.25, "largest_move_of_a_host_atom_Å": 1.83, "the_cell's_moment_μB": 2, "moment_on_the_guest_μB": 0.04, "highest_filled_orbital": {"eV": 0.1, "percent_on_the_guest": 5}, "lowest_empty_orbital": {"eV": 4.05, "percent_on_the_guest": 41}}, "+3": {"nearest_atoms_Å": {"O": [1.98, 2.12, 2.36, 2.57]}, "guest_off_its_site_Å": 0.17, "largest_move_of_a_host_atom_Å": 1.8, "the_cell's_moment_μB": 1, "moment_on_the_guest_μB": 0.03, "highest_filled_orbital": {"eV": 0.16, "percent_on_the_guest": 4}, "lowest_empty_orbital": {"eV": 4.18, "percent_on_the_guest": 40}}, "+1": {"nearest_atoms_Å": {"O": [1.98, 2.0, 2.05, 2.29, 2.32]}, "guest_off_its_site_Å": 0.3, "largest_move_of_a_host_atom_Å": 1.59, "the_cell's_moment_μB": 1, "moment_on_the_guest_μB": 0.01, "highest_filled_orbital": {"eV": 0.46, "percent_on_the_guest": 14}, "lowest_empty_orbital": {"eV": 4.09, "percent_on_the_guest": 36}}, "-1": {"nearest_atoms_Å": {"O": [1.96, 1.96, 2.03, 2.03, 2.31, 2.31]}, "guest_off_its_site_Å": 0.06, "largest_move_of_a_host_atom_Å": 0.45, "the_cell's_moment_μB": 1, "moment_on_the_guest_μB": 0.07, "highest_filled_orbital": {"eV": 0.58, "percent_on_the_guest": 19}, "lowest_empty_orbital": {"eV": 4.24, "percent_on_the_guest": 40}}, "-2": {"nearest_atoms_Å": {"O": [2.08, 2.08, 2.08, 2.15, 2.15, 2.15]}, "guest_off_its_site_Å": 0.05, "largest_move_of_a_host_atom_Å": 0.19, "the_cell's_moment_μB": 2, "moment_on_the_guest_μB": 0.9, "highest_filled_orbital": {"eV": 0.63, "percent_on_the_guest": 19}, "lowest_empty_orbital": {"eV": 4.46, "percent_on_the_guest": 42}}, "-3": {"nearest_atoms_Å": {"O": [2.09, 2.11, 2.18, 2.2, 2.27, 2.34]}, "guest_off_its_site_Å": 0.02, "largest_move_of_a_host_atom_Å": 0.37, "the_cell's_moment_μB": 1, "moment_on_the_guest_μB": 0.61, "highest_filled_orbital": {"eV": 1.39, "percent_on_the_guest": 31}, "lowest_empty_orbital": {"eV": 5.11, "percent_on_the_guest": 54}}, "-4": {"nearest_atoms_Å": {"O": [2.2, 2.21, 2.21, 2.42, 2.43, 2.43]}, "guest_off_its_site_Å": 0.19, "largest_move_of_a_host_atom_Å": 0.42, "the_cell's_moment_μB": 0, "highest_filled_orbital": {"eV": 2.0, "percent_on_the_guest": 50}, "lowest_empty_orbital": {"eV": 6.63, "percent_on_the_guest": 0}}}}}, "structure": {"host": {"relaxed_in": "r²SCAN", "relaxed_by": "our DFT code", "cell": {"a": 5.137, "c": 13.801}, "sites": [["Li", "6a", 0, 0, 0], ["Ta", "6a", 0, 0, 0.2171], ["O", "18b", 0.0471, 0.3436, 0.286]], "starting_structure": "a measured one from the Crystallography Open Database"}, "defect_in_r²SCAN": {"supercell_vectors_Å": [[5.137, -8.898, 0.0], [-5.137, -8.898, 0.0], [-5.137, -2.966, -9.201]], "the_16_nearest_atoms_from_the_guest_by_charge_Å": {"+4": [["O", 1.72, -0.2, 0.91], ["O", -0.89, -1.35, 1.12], ["O", 0.88, 1.31, -1.19], ["O", -1.58, -0.11, -1.48], ["O", -0.93, 1.73, 0.96], ["O", -0.6, -0.67, -2.41], ["Li", -0.08, 2.96, -0.72], ["Li", 2.72, -1.46, -0.5], ["Li", 2.5, 1.52, 1.28], ["Li", -2.73, -1.58, -0.64], ["Li", -0.03, -3.04, 1.65], ["Li", -2.7, 1.47, 1.7], ["O", 1.85, -2.9, 0.99], ["O", -1.59, -3.08, -1.16], ["Ta", 2.48, 1.49, -2.24], ["O", 1.49, 3.18, 1.05]], "0": [["O", -1.0, -1.36, 1.07], ["O", 1.69, -0.17, 1.07], ["O", -0.7, 1.56, 1.05], ["O", -1.59, 0.12, -1.25], ["O", 0.7, -1.43, -1.26], ["O", 0.89, 1.32, -1.26], ["Li", 0.01, -0.01, -2.81], ["Li", -2.52, -1.48, -0.54], ["Li", 2.56, -1.45, -0.55], ["Li", -0.03, 2.94, -0.55], ["Li", 0.01, -2.96, 1.69], ["Li", -2.57, 1.47, 1.69], ["Li", 2.57, 1.5, 1.69], ["O", 1.92, -2.92, 1.07], ["O", 1.57, 3.12, 1.08], ["O", -3.5, -0.2, 1.08]], "-1": [["O", 1.7, -0.19, 1.04], ["O", -1.01, -1.38, 1.05], ["O", -1.59, 0.12, -1.28], ["O", 0.91, 1.32, -1.28], ["O", -0.75, 1.69, 1.06], ["O", 0.76, -1.5, -1.39], ["Li", 0.02, -0.03, -2.79], ["Li", -2.49, -1.48, -0.57], ["Li", -0.03, 2.91, -0.55], ["Li", 2.53, -1.43, -0.58], ["Li", 0.01, -2.95, 1.63], ["Li", 2.54, 1.5, 1.65], ["Li", -2.58, 1.49, 1.66], ["O", 1.91, -2.92, 1.03], ["O", -3.5, -0.19, 1.05], ["O", 1.57, 3.14, 1.05]], "-2": [["O", 1.81, -0.19, 1.04], ["O", -0.74, 1.66, 1.04], ["O", -1.08, -1.47, 1.04], ["O", 0.74, -1.49, -1.39], ["O", 0.92, 1.38, -1.39], ["O", -1.66, 0.11, -1.38], ["Li", 0.02, -0.01, -2.77], ["Li", -0.04, 2.87, -0.59], ["Li", -2.48, -1.47, -0.58], ["Li", 2.52, -1.41, -0.6], ["Li", 0.01, -2.96, 1.6], ["Li", -2.57, 1.47, 1.62], ["Li", 2.56, 1.48, 1.63], ["O", 1.57, 3.12, 1.0], ["O", 1.91, -2.93, 1.0], ["O", -3.49, -0.2, 1.01]], "-3": [["O", 1.84, -0.19, 0.99], ["O", -1.09, -1.51, 1.0], ["O", -1.65, 0.11, -1.43], ["O", 0.93, 1.4, -1.44], ["O", -0.84, 1.83, 1.01], ["O", 0.84, -1.54, -1.56], ["Li", 0.02, -0.02, -2.76], ["Li", -2.44, -1.47, -0.63], ["Li", -0.04, 2.86, -0.62], ["Li", 2.5, -1.38, -0.64], ["Li", 2.55, 1.5, 1.57], ["Li", 0.01, -2.96, 1.56], ["Li", -2.59, 1.5, 1.58], ["O", 1.9, -2.91, 0.94], ["O", -3.49, -0.18, 0.96], ["O", 1.57, 3.13, 0.95]], "-4": [["O", -0.87, 1.83, 0.82], ["O", 2.03, -0.17, 0.82], ["O", -1.16, -1.68, 0.81], ["O", -1.7, 0.09, -1.69], ["O", 0.79, -1.52, -1.68], ["O", 0.93, 1.44, -1.69], ["Li", 0.0, 0.0, -2.8], ["Li", -2.37, -1.45, -0.8], ["Li", -0.06, 2.79, -0.8], ["Li", 2.45, -1.34, -0.79], ["Li", 0.03, -2.98, 1.4], ["Li", 2.58, 1.52, 1.4], ["Li", -2.6, 1.48, 1.41], ["O", 1.57, 3.1, 0.76], ["O", -3.47, -0.2, 0.77], ["O", 1.91, -2.91, 0.76]]}}}, "notes": {"on all the methods": ["Charges from +4 to −4 were calculated, in a supercell of 80 atoms whose images lie 10.3 Å apart. There, at one mean-value k-point, away from Γ, VASP relaxed 124 defect structures with PBEsol, and then, with r²SCAN, the best at each charge that the defect held. A relaxation stops, often at its first step in the second functional, once it is predicted to gain under 4 meV more in the first or 8 meV in the second (16 after its first step), and that gain is counted. One that runs out of steps may have up to 50 meV left. The size correction (after Kumagai and Oba) uses a static permittivity of 34 to 39 by axis. Of the structures in PBEsol, 56 began from random distortions, at charges of +4, +3, +2, 0, −1, −2, −3 and −4, and 13 of these came to no usable end. Where PBEsol left other forms near the best there, the lowest few were relaxed in r²SCAN too. Last, seven in PBEsol began from the best structure of a nearby charge. That stage found no clearly lower state that is counted.", "With r²SCAN, VASP also ran the states that are stable or nearly so in a larger supercell, of 190 atoms whose images lie 13.7 Å apart, but not every run there finished and came to rest. So they all keep the first cell's energies.", "No charge more positive than +4 was calculated, though it may reach one, so a level may be missing, and the formation energy too high.", "Only the nearest neighbours are listed, so longer bonds may be left out.", "Every value leaves out spin–orbit coupling, which in r²SCAN narrows the host's gap by 0.12 eV (3%).", "The host was relaxed with its symmetry kept. On a coarser k-mesh that both codes took, VASP's gap with the supercell's PAW files differs from our DFT code's in HSE06 by −0.098 eV (−1.8%), and in DD-RSH-CAM by −0.198 eV (−3.0%). The conduction-band bottom is set by our DFT code's gap, so depths below it from VASP's cells would change by as much against VASP's own.", "DD-RSH-CAM's share of exact exchange comes from the electronic permittivity in r²SCAN, and wasn't made self-consistent. Fitted to the screening in the random-phase approximation on r²SCAN's bands, its inverse range is 1.42 Å⁻¹.", "The search can still miss a lower structure. In 91 settled defects of a random sample, twelve further random starting structures at each charge that they held lowered the least energy at some Fermi level by over 0.1 eV in 11, in r²SCAN's first supercell. The median of those falls was 0.4 eV (17% of the gap), and the largest 1.9 eV. Counting unstable charges too, 27 of 424 states fell by over 0.1 eV. This record's values include no such further random structures.", "To scale any error here, 0.1 eV is 1.8% of this crystal's gap in HSE06. The tests and other runs of ours that the methods' notes cite mostly used earlier builds of the programs."], "on r²SCAN": ["Aligned by the mean electrostatic potential, HSE06's valence-band top lies 0.72 eV below r²SCAN's, and its conduction-band bottom 0.38 eV above r²SCAN's, whose gap is 4.33 eV with the supercell's settings. Unless it is said below, a deep level stays put while those edges move, so its depth changes by that edge's shift.", "The level (+4/0) takes more than one electron at once (negative U), and there the charge +3 lies 0.01 eV higher, +2 lies 0.04 eV higher and +1 lies 0.70 eV higher.", "The atoms then move, by 1.7 amu^½ Å in mass-weighted distance, and give 0.89 eV to phonons, so the emission peaks at 1.90 eV. Of that relaxation, 0.32 eV is the correction for the cell's size, mostly for the ions' polarisation beyond it. The motion and its forces are only those within the cell. By the forces that set off that motion, the phonons' mean energy is 77 meV, and so the Huang–Rhys factor is 12. That makes the band 0.61 eV wide at half its height in the cold, and 0.65 eV at 300 K. The two states' parabolas cross 1.0 eV up, which is the classical barrier to capture without light. Any error in HSE06's gap passes into these energies. Stiff modes rule the phonons' mean energy, so the Huang–Rhys factor is a lower bound. This isn't the light of a transition within Ag's own d or f shells, which wasn't calculated. The hole is taken from its band's edge, though by this method it first traps itself in this crystal, by 0.79 eV, which would lower the zero-phonon line by as much. In our tests of an earlier version of this method in GaN, emission peaks were 0.15 to 0.9 eV too low, or 4 to 26% of its gap.", "Where Ag has a partly filled d or f shell, its levels are less sure, since r²SCAN misplaces such a shell.", "O₂ is taken as no richer than at 1000 K and 1 bar, and all else is at 0 K. With the Fermi level less than 1.62 eV below the conduction-band bottom its energy is below zero, so it would form until it had pushed the Fermi level back.", "By this method, the last hole at a charge of +4 is bound hardly more deeply, if at all, than one that traps itself in the perfect crystal, which gains 0.79 eV with its self-interaction avoided. So it may belong or pass to the host, and that charge may not be stable. The charge −1 is stable by only 0.10 eV, which is within this method's error, so it may not be stable at all. Its structure at a charge of +4 isn't described here, and may differ by bonds that are broken or made. In such a compound of Ta, HSE06's gap may be too wide as well as too narrow, and the levels' depths err with it. The edges' error also passes into the formation energies of charged states, and of those with a shallow or localised carrier.", "At a charge of +4, some of the holes are in a bond between the host's own O atoms. In r²SCAN the lowest such bond that we found in the perfect crystal, calculated likewise, has its own level (+2/0) 0.78 eV above the valence-band top. To move two of the defect's holes into one far away would cost 0.25 eV at +4 (by that bond's energy in the first supercell). The perfect crystal wasn't tried with several such bonds, which may attract each other, so a level at which a second one forms may still be the host's.", "The chemical potentials rest on energies at 0 K in r²SCAN, by our DFT code, of the elements, the host and any competing phases, each relaxed within its symmetry and searched for lower magnetic states in small cells. Those phases were picked from lists of known and predicted crystals by earlier calculations and learned potentials' estimates, so one may have been missed. Unmeasured cells that seem to be only the host with a little of the guest weren't counted."], "on HSE06": ["Our DFT code then relaxed the perfect cell and twelve of the defect's structures in HSE06, on the same lattice. The perfect cell's atoms moved by up to 0.02 Å, which gained 0.08 eV, and the defect's structures were given the same moves beforehand. The valence-band top and the gap of 5.43 eV are HSE06's by our DFT code for the crystal's own cell, whose atoms were relaxed likewise, but on a k-mesh and with its symmetry kept. That narrowed the gap by 0.01 eV.", "At each structure's end our DFT code searched for a lower electronic state, with the net spin free. The atoms were held in that search, so it can miss a state that is lower only once they have moved. For the states that count it found none more than 0.03 eV lower.", "At a charge of +2 the defect was also relaxed from the structure and spin that it has in DD-RSH-CAM, which gave no clearly lower state that it holds tightly. At a charge of −1 the defect was also relaxed from the structure and spin that it has in DD-RSH-CAM, which gave no clearly lower state that it holds tightly.", "As the Fermi level rises through the gap, the defect's charge goes from +4 to +3, then 0, then −1, then −2, then −3, then −4. (+4/+3) lies 0.94 eV above the valence-band top and 4.49 eV below the conduction-band bottom. (+3/0) lies 1.24 eV above the valence-band top and 4.19 eV below the conduction-band bottom. It takes more than one electron at once (negative U), and there the charge +2 lies 0.34 eV higher and +1 lies 0.22 eV higher. (0/−1) lies 1.63 eV above the valence-band top and 3.80 eV below the conduction-band bottom. (−1/−2) lies 1.79 eV above the valence-band top and 3.63 eV below the conduction-band bottom. (−2/−3) lies 2.52 eV above the valence-band top and 2.91 eV below the conduction-band bottom. (−3/−4) lies 3.27 eV above the valence-band top and 2.16 eV below the conduction-band bottom.", "At a charge of −4, it has 6 O at 2.20 to 2.43 Å, where Ta had 6 O at 1.90 to 2.07 Å. At a charge of −3, with one unpaired electron and 54% of the atoms' spin on one Ag, it has 6 O at 2.09 to 2.34 Å, where Ta had 6 O at 1.90 to 2.07 Å. At a charge of −2, with two unpaired electrons and 43% of the atoms' spin on one Ag, it has 6 O at 2.09 to 2.15 Å, where Ta had 6 O at 1.90 to 2.07 Å. At a charge of −1, with one unpaired electron and 75% of the atoms' spin on one Ag and two O, it has 6 O at 1.98 to 2.18 Å, where Ta had 6 O at 1.90 to 2.07 Å.", "The defect's own relaxation in HSE06 gained 0.21 eV at +4, 0.21 eV at +3, 0.12 eV at +2, 0.24 eV at +1, 0.03 eV at 0, 0.01 eV at −1, 0.01 eV at −2, 0.02 eV at −3 and 0.03 eV at −4.", "At a charge of −2 the defect can capture an electron from the conduction-band bottom, which frees 2.91 eV. The atoms then move, by 1.7 amu^½ Å in mass-weighted distance, and give 1.06 eV to phonons, so the emission peaks at 1.85 eV. Of that relaxation, 0.38 eV is the correction for the cell's size, mostly for the ions' polarisation beyond it. The motion and its forces are only those within the cell. By the forces that set off that motion, the phonons' mean energy is 81 meV, and so the Huang–Rhys factor is 13. That makes the band 0.69 eV wide at half its height in the cold, and 0.72 eV at 300 K. The two states' parabolas cross 0.81 eV up, which is the classical barrier to capture without light. Any error in HSE06's gap passes into these energies. Stiff modes rule the phonons' mean energy, so the Huang–Rhys factor is a lower bound. This isn't the light of a transition within Ag's own d or f shells, which wasn't calculated. This hybrid's light, as it's calculated here, wasn't checked against measurement.", "Where Ag has a partly filled d or f shell, its levels are less sure, since its starting structures and spins come from semilocal functionals, and a hybrid too can misplace such a shell.", "The charge −1 is stable by only 0.08 eV, which is within this method's error, so it may not be stable at all. In the study in r²SCAN, the last hole at a charge of +4 and +3 is bound hardly more deeply, if at all, than one that traps itself in the perfect crystal, which gains 0.79 eV with its self-interaction avoided. So it may belong or pass to the host, and those charges may not be stable. In such a compound of Ta, HSE06's gap may be too wide as well as too narrow, and the levels' depths err with it.", "The search can miss holes that are trapped on separate anions, and the hybrid was given a further start for them only where its notes say so, on one choice of atoms. So a state with several holes may lie lower than any here, by some tenths of an eV or more, which would move or add levels on the valence band's side.", "At a charge of +4 or +3, some of the holes are in a bond between the host's own O atoms. In HSE06 the lowest such bond that we found in the perfect crystal, calculated likewise, has its own level (+2/0) 0.88 eV above the valence-band top. To move two of the defect's holes into one far away would cost 0.70 eV at +4 (by that bond's energy in the first supercell) and 0.88 eV at +3 (by that bond's energy in the first supercell). The perfect crystal wasn't tried with several such bonds, which may attract each other, so a level at which a second one forms may still be the host's."], "on DD-RSH-CAM": ["Our DFT code then relaxed the perfect cell and twelve of the defect's structures in DD-RSH-CAM, on the same lattice. The perfect cell's atoms moved by up to 0.04 Å, which gained 0.30 eV, and the defect's structures were given the same moves beforehand. The valence-band top and the gap of 6.54 eV are DD-RSH-CAM's by our DFT code for the crystal's own cell, whose atoms were relaxed likewise, but on a k-mesh and with its symmetry kept. That narrowed the gap by 0.01 eV. DD-RSH-CAM's share of exact exchange falls from 100% at short range to 22% at long range, which is the inverse of the crystal's electronic permittivity, and is half way between at 0.3 Å. Where a band edge is made of d levels whose shell isn't full, DD-RSH-CAM's gap can be far too wide: by 1 to 3 eV in the monoxides from MnO to NiO (Liu et al., 2020, J. Phys.: Condens. Matter 32, 015502). In our tests it is 0.7 eV too wide in TiO₂, whose shell is empty, and in LiCoO₂, whose cobalt has no moment, it is 6.5 eV where HSE06 gives 4.2.", "At each structure's end our DFT code searched for a lower electronic state, with the net spin free. The atoms were held in that search, so it can miss a state that is lower only once they have moved. At a charge of +2 the state that counts is that search's, with opposed moments and no net spin, and lies 0.83 eV below the state with no net spin from which the search began, which is part of its gain on relaxing.", "At a charge of +2 the defect was also relaxed from the structure and spin that it has in HSE06, which gave no clearly lower state that it holds tightly. At a charge of −1 the defect was also relaxed from the structure and spin that it has in HSE06, which gave no clearly lower state that it holds tightly.", "As the Fermi level rises through the gap, the defect's charge goes from +4 to +3, then +1, then −1, then −2, then −3, then −4. (+4/+3) lies 2.02 eV above the valence-band top and 4.52 eV below the conduction-band bottom. (+3/+1) lies 2.20 eV above the valence-band top and 4.34 eV below the conduction-band bottom. It takes more than one electron at once (negative U), and there the charge +2 lies 0.11 eV higher. (+1/−1) lies 2.21 eV above the valence-band top and 4.33 eV below the conduction-band bottom. It takes more than one electron at once (negative U), and there the charge 0 lies 0.38 eV higher. (−1/−2) lies 2.33 eV above the valence-band top and 4.22 eV below the conduction-band bottom. (−2/−3) lies 3.02 eV above the valence-band top and 3.52 eV below the conduction-band bottom. (−3/−4) lies 3.85 eV above the valence-band top and 2.69 eV below the conduction-band bottom.", "That puts (+4/0) 4.53 eV, (0/−1) 3.55 eV, (−1/−2) 3.35 eV, (−2/−3) 2.65 eV and (−3/−4) 1.98 eV below HSE06's conduction-band bottom.", "At a charge of −4, it has 6 O at 2.20 to 2.43 Å, where Ta had 6 O at 1.90 to 2.07 Å. At a charge of −3, with one unpaired electron and 59% of the atoms' spin on one Ag, it has 6 O at 2.09 to 2.34 Å, where Ta had 6 O at 1.90 to 2.07 Å. At a charge of −2, with two unpaired electrons and 45% of the atoms' spin on one Ag, it has 6 O at 2.08 to 2.15 Å, where Ta had 6 O at 1.90 to 2.07 Å. At a charge of −1, with one unpaired electron and 74% of the atoms' spin on one O, it has 6 O at 1.96 to 2.31 Å, where Ta had 6 O at 1.90 to 2.07 Å.", "At a charge of +2 it can rearrange, but the best such structure that was found misses being stable by 0.11 eV where it comes nearest: it has 6 O at 2.00 to 2.19 Å, where Ta had 6 O at 1.90 to 2.07 Å, and lies 0.5 Å off the site, and 2 O atoms have moved 0.9 Å off their sites, and two O have formed a bond of 1.28 Å.", "The defect's own relaxation in DD-RSH-CAM gained 0.51 eV at +4, 0.57 eV at +3, 1.06 eV at +2, 0.52 eV at +1, 0.06 eV at 0, 0.26 eV at −1, 0.02 eV at −2, 0.04 eV at −3 and 0.10 eV at −4.", "At a charge of −2 the defect can capture an electron from the conduction-band bottom, which frees 3.52 eV. The atoms then move, by 1.7 amu^½ Å in mass-weighted distance, and give 1.19 eV to phonons, so the emission peaks at 2.33 eV. Of that relaxation, 0.41 eV is the correction for the cell's size, mostly for the ions' polarisation beyond it. The motion and its forces are only those within the cell. By the forces that set off that motion, the phonons' mean energy is 85 meV, and so the Huang–Rhys factor is 14. That makes the band 0.75 eV wide at half its height in the cold, and 0.78 eV at 300 K. The two states' parabolas cross 1.1 eV up, which is the classical barrier to capture without light. Any error in DD-RSH-CAM's gap passes into these energies. Stiff modes rule the phonons' mean energy, so the Huang–Rhys factor is a lower bound. This isn't the light of a transition within Ag's own d or f shells, which wasn't calculated. This hybrid's light, as it's calculated here, wasn't checked against measurement.", "Where Ag has a partly filled d or f shell, its levels are less sure, since its starting structures and spins come from semilocal functionals, and a hybrid too can misplace such a shell.", "In the study in r²SCAN, the last hole at a charge of +4 is bound hardly more deeply, if at all, than one that traps itself in the perfect crystal, which gains 0.79 eV with its self-interaction avoided. So it may belong or pass to the host, and that charge may not be stable.", "The search can miss holes that are trapped on separate anions, and the hybrid was given a further start for them only where its notes say so, on one choice of atoms. So a state with several holes may lie lower than any here, by some tenths of an eV or more, which would move or add levels on the valence band's side.", "At a charge of +4 or +3, some of the holes are in a bond between the host's own O atoms. In DD-RSH-CAM the lowest such bond that we found in the perfect crystal, calculated likewise, has its own level (+2/0) 1.66 eV above the valence-band top. To move two of the defect's holes into one far away would cost 0.96 eV at +4 (by that bond's energy in the first supercell) and 1.04 eV at +3 (by that bond's energy in the first supercell). The perfect crystal wasn't tried with several such bonds, which may attract each other, so a level at which a second one forms may still be the host's."]}, "run_times": ["HSE06 single point, with a search for lower states, in our DFT code, 2 runs (80 atoms): 482 to 1,058 s each on 8 vCPUs (AMD EPYC).", "HSE06 relaxation, with a search for lower states, in our DFT code, 14 runs (80 atoms): 239 to 4,182 s each on 8 vCPUs (AMD EPYC, Intel Xeon).", "HSE06 band edges of the host in our DFT code (10 atoms): 16 s on 16 vCPUs (AMD EPYC).", "HSE06 relaxation of the host's own cell in our DFT code (10 atoms): 72 s on 8 vCPUs (Intel Xeon).", "HSE06 band edges of the host in our DFT code (10 atoms): 183 s on 8 vCPUs (Intel Xeon).", "DD-RSH-CAM single point, with a search for lower states, in our DFT code, 2 runs (80 atoms): 613 to 1,889 s each on 8 vCPUs (AMD EPYC).", "DD-RSH-CAM relaxation, with a search for lower states, in our DFT code, 15 runs (80 atoms): 610 to 17,585 s each on 8 vCPUs (AMD EPYC, Intel Xeon).", "DD-RSH-CAM band edges of the host in our DFT code (10 atoms): 32 s on 16 vCPUs (AMD EPYC).", "DD-RSH-CAM relaxation of the host's own cell in our DFT code (10 atoms): 115 s on 8 vCPUs (AMD EPYC).", "DD-RSH-CAM band edges of the host in our DFT code (10 atoms): 120 s on 8 vCPUs (AMD EPYC).", "HSE06 single point of a reference in our DFT code, 2 runs (1 atoms): 16 to 27 s each on 8 vCPUs (AMD EPYC).", "r²SCAN single point, with a search for lower states, in our DFT code, 7 runs (80 atoms): 65 to 428 s each on 8 vCPUs (AMD EPYC, Intel Xeon).", "r²SCAN single point of a reference in our DFT code, 2 runs (1 atoms): 4 s each on 8 vCPUs (AMD EPYC).", "G₀W₀ of the host in our DFT code (10 atoms): 7 s on 16 vCPUs (AMD EPYC).", "G₀W₀ of a doped supercell in our DFT code, 2 runs (80 atoms): 89 to 92 s each on 16 vCPUs (AMD EPYC)."]}